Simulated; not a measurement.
{"formula": "MoSiP3O11", "space_group": "R-3c", "property": "relaxed structure and formation energy", "method": {"name": "r²SCAN+U (U = 2.7 eV on Mo)", "program": "dft", "known_error": "On oxides and halides with a U in our tests, it missed measured formation enthalpies by 0.03 eV per atom and volumes by 1% on average. Its competing phases and elements may have used any of our builds. Put on one zero, their energies agreed within 0.13 meV per atom in nine of ten, but about one magnetic run in fifty ended in another state."}, "notes": ["A learned potential took the relaxation's first steps, and DFT finished it. No distortion of lower symmetry was looked for, except any that an order of spins or orbitals brings, so the crystal may be unstable against one.", "The hull is built from a list of measured and predicted phases of these elements, in the same method. Most of those were relaxed by a learned potential and then loosely by DFT, which in a few left the potential's cell as it was.", "The energies of the metals with a U, and of O₂, F₂ and Cl₂, each have a shift that is fitted to measured formation enthalpies.", "A label such as O1 counts that element's sites, in the structure's order.", "Our list of phases has no other structure of this formula, so none was compared.", "The gap in r²SCAN+U may be too narrow, but a U on Mo or W can also open a gap in a crystal that is really a metal.", "r²SCAN+U can choose the wrong magnetic order, or give one to a crystal that really has none."], "caution": "Some of these results are doubtful; see the notes after them.", "values": {"formation_energy_eV_per_atom": -2.525, "energy_above_hull_meV_per_atom": 0, "band_gap_eV": 4.83, "gap_is_direct": true, "least_direct_gap_eV": 4.83, "density_g_per_cm3": 3.14, "volume_Å3_per_atom": 12.98, "magnetic_order": "antiferromagnetic", "kind_of_order_is_decided_in_this_method": false, "net_moment_μB_per_formula_unit": 0.0, "dimensions_of_bonding": 3, "is_polar": false, "nearest_neighbours_Å": {"P–O": 1.49, "Si–O": 1.59, "Mo–O": 2.11}, "neighbours": {"Mo": "6 O (3 at 2.11 and 3 at 2.12 Å) [MoO₆ octahedron, angles 86 to 95°]", "Si": "4 O (1 at 1.59 and 3 at 1.62 Å) [SiO₄ tetrahedron]", "P": "4 O at 1.49 to 1.60 Å", "O1": "2 Si at 1.59 Å (180° apart)", "O2": "2 P at 1.60 Å (130° apart)", "O3": "1 P at 1.58 Å and 1 Si at 1.62 Å (P–O–Si 136°)", "O4 and O5": "1 P at 1.49 to 1.50 Å and 1 Mo at 2.11 to 2.12 Å (P–O–Mo 134 to 143°)"}, "shortest_distances_of_other_pairs_Å": {"Si–Si": 3.17}, "lowest_mixture_of_other_formulas": [{"formula": "MoP3O9", "space_group": "Cc", "share_of_atoms": 0.348, "formation_energy_eV_per_atom": -2.367, "structure_is_from": "the Materials Project"}, {"formula": "Mo4Si2O(PO4)6", "space_group": "P-3", "share_of_atoms": 0.33, "formation_energy_eV_per_atom": -2.49}, {"formula": "Si5O(PO4)6", "space_group": "R-3", "share_of_atoms": 0.321, "formation_energy_eV_per_atom": -2.706, "structure_is_from": "the Materials Project"}], "energy_above_that_mixture_meV_per_atom": -9}, "measured": ["Measured at an unlisted temperature: a = 8.419 Å and c = 39.962 Å (Leclaire and Raveau, Journal of Solid State Chemistry, 1987; COD 1001344). The relaxed volume is 1.6% larger. In the measured cell, the relaxed fractional coordinates put every atom within 0.02 Å of its measured place.", "Measured: volume 12.78 Å³/atom (diffraction)."], "structure": {"cell": {"a": 8.463, "c": 40.173}, "sites": [["Mo", "12c", 0, 0, 0.1593], ["Si", "12c", 0, 0, 0.0395], ["P", "36f", 0.0044, 0.3007, 0.214], ["O", "6b", 0, 0, 0], ["O", "18e", 0.218, 0, 0.25], ["O", "36f", 0.0438, 0.1983, 0.553], ["O", "36f", 0.0736, 0.2228, 0.8728], ["O", "36f", 0.0945, 0.2329, 0.1905]], "relaxed_in": "r²SCAN+U (U = 2.7 eV on Mo)", "before_relaxation": {"source": "a measured one from the Crystallography Open Database", "space_group": "R-3c", "cell": {"a": 8.419, "c": 39.962}, "sites": [["Mo", "12c", 0, 0, 0.1591], ["Si", "12c", 0, 0, 0.0395], ["P", "36f", 0.0037, 0.2994, 0.214], ["O", "6b", 0, 0, 0], ["O", "18e", 0.2159, 0, 0.25], ["O", "36f", 0.0435, 0.199, 0.5532], ["O", "36f", 0.0743, 0.222, 0.8727], ["O", "36f", 0.0936, 0.2317, 0.1903]]}}, "notes_on_the_results": {"notes": ["The lowest orders that were compared lie within 1 meV per magnetic atom of each other, so in this method the crystal would order only below about 10 K, if at all, unless other pairs of spins couple more strongly.", "Through its 6 O, Mo shares corners with 6 P. Through its 4 O, Si shares corners with 1 Si (Si–O–Si 180°) and 3 P. Through its 4 O, P shares corners with 2 Mo, 1 Si and 1 P (P–O–P 130°).", "The formation energy is relative to Mo's fitted energy, diamond Si, black P (measured enthalpies usually start from red P or else from white P, which lies higher) and O₂'s fitted energy.", "The relaxed crystal is itself among the listed phases, one from the Materials Project, and the Materials Project or the COD lists a sample in its space group.", "The magnetic order is undecided, since the lowest states are too close to rank with confidence.", "The gap depends on the order: in r²SCAN+U and on the same k-points, another state, with a net moment of 1.5 μB per formula unit, has a gap that is 0.11 eV narrower.", "Occupations of the d shells' natural orbitals, out of 1 for each spin, with U = 2.7 eV on Mo: Mo, majority 0.98 × 3, 0.25 × 2 and minority 0.22 × 2, 0.09, 0.08 × 2.", "The band gap is direct, at the zone-boundary point k = (0, 0.5, 1). Here k is in the reciprocal axes of the conventional cell."]}, "run_times": {"relaxation_and_ground_state": ["The learned potential PET-MAD, first guess at the structure, which DFT may not use (64 atoms): 21 s on 4 vCPUs (AMD EPYC).", "r²SCAN+U single point, 14 runs (spin-polarised): from 10 s (64 atoms, 16 k-points, light settings) to 41 s (64 atoms, 49 k-points) on 16 vCPUs (AMD EPYC), summing to 5.2 min.", "r²SCAN+U relaxation (64 atoms, 16 k-points, spin-polarised, 7 steps): 35 s on 16 vCPUs (AMD EPYC).", "r²SCAN+U single point (64 atoms, 16 k-points, light settings): 48 s on 4 vCPUs (AMD EPYC).", "r²SCAN+U single point with band energies, 2 runs (64 atoms, 49 k-points, spin-polarised): 77 s (bands at 22 k-points) and 83 s (bands at 21 k-points) on 16 vCPUs (AMD EPYC).", "Together these used 2.3 vCPU-hours."]}}